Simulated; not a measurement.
{"series": "Ions by the loss of X from Ga(NH3)X3, in the gas", "what_changes": "the ligand X", "about": "These values are gathered from the members' own records, and the series may have further members that aren't given here. A pair of members is compared in the methods that have both. The methods disagree on it if two put it in opposite orders, each by more than any stated margin, and it's otherwise too close to tell if one is within that margin. Signs are counted likewise. A percentage is null where the mean size is within the margin. Agreement between methods doesn't show that they're right.", "quantities": [{"quantity": "the threshold at 0 K of dissociative attachment, with the electron on what is lost, in eV"}, {"quantity": "the threshold at 0 K of dissociative ionisation, in eV", "methods_and_checks": ["A threshold is the least energy that an electron has to bring for the parts at rest, with no barrier or resonance calculated, and a negative one means that the step gives out energy. Single points in PySCF, in a triple-zeta basis with diffuse functions (quadruple zeta for CCSD(T)), on ωB97X-D3(BJ) structures, with a shared spin–orbit shift and, unless the value is vertical, zero-point energy. A member may never have been made. Each ion has the lowest form that any start reached. Other isomers weren't searched for, and may lie lower. The check that follows covers only the members that are marked as within it. On 16 measured thresholds of dissociative ionisation (of halomethanes, three hydrides and three carbonyls), ωB97M-V is off by a mean of 0.25 eV (2.1%), which passes the limit of 3% that was set beforehand, as do its trends."], "members": [{"member": "e⁻ + GaH3(NH3) → GaH2(NH3)⁺ + H + 2 e⁻ (X = H)", "ωB97M-V": 9.09, "PBE0-D3(BJ)": 9.02, "r²SCAN-D4": 9.15, "B2GP-PLYP-D3(BJ)": 9.01, "CCSD(T)": 9.15}, {"member": "e⁻ + GaMe3(NH3) → GaMe2(NH3)⁺ + CH3 + 2 e⁻ (X = Me)", "ωB97M-V": 8.23, "PBE0-D3(BJ)": 8.13, "r²SCAN-D4": 8.06, "B2GP-PLYP-D3(BJ)": 8.16, "CCSD(T)": 8.3}, {"member": "e⁻ + GaCl3(NH3) → GaCl2(NH3)⁺ + Cl + 2 e⁻ (X = Cl)", "ωB97M-V": 11.13, "PBE0-D3(BJ)": 11.09, "r²SCAN-D4": 11.17, "B2GP-PLYP-D3(BJ)": 11.1, "CCSD(T)": 11.15}], "agreement": {"margin": 0.05, "all methods": {"on_each_member's_sign": {"agree": 3, "disagree": 0}, "on_each_pair's_order": {"agree": 3, "disagree": 0}}, "PBE0-D3(BJ) against ωB97M-V": {"on_each_member's_sign": {"agree": 3, "disagree": 0}, "on_each_pair's_order": {"agree": 3, "disagree": 0}, "mean_difference": -0.07, "mean_absolute_difference_as_percent_of_the_mean_size": 0.7, "mean_absolute_difference_in_changes_between_members_as_percent_of_their_mean_size": 2.1}, "r²SCAN-D4 against ωB97M-V": {"on_each_member's_sign": {"agree": 3, "disagree": 0}, "on_each_pair's_order": {"agree": 3, "disagree": 0}, "mean_difference": -0.0233, "mean_absolute_difference_as_percent_of_the_mean_size": 0.9, "mean_absolute_difference_in_changes_between_members_as_percent_of_their_mean_size": 7.9}, "B2GP-PLYP-D3(BJ) against ωB97M-V": {"on_each_member's_sign": {"agree": 3, "disagree": 0}, "on_each_pair's_order": {"agree": 3, "disagree": 0}, "mean_difference": -0.06, "mean_absolute_difference_as_percent_of_the_mean_size": 0.6, "mean_absolute_difference_in_changes_between_members_as_percent_of_their_mean_size": 1.7}, "CCSD(T) against ωB97M-V": {"on_each_member's_sign": {"agree": 3, "disagree": 0}, "on_each_pair's_order": {"agree": 3, "disagree": 0}, "mean_difference": 0.05, "mean_absolute_difference_as_percent_of_the_mean_size": 0.5, "mean_absolute_difference_in_changes_between_members_as_percent_of_their_mean_size": 1.7}}}, {"quantity": "the threshold at 0 K of dissociative attachment, with the electron on what remains, in eV"}]}